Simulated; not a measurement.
{"formula": "Mg3Zr12Zn", "space_group": "P4/mmm", "property": "orbital make-up of the electronic states", "method": {"name": "r²SCAN, with Löwdin's projections of the states", "program": "our DFT code", "known_error": "In our tests on 61 crystals, our DFT code and VASP agreed within 0.05 eV on a centre and 1 point on a share nine times in ten, but another choice of orbitals often changes a share by 10 to 60% of itself, and typically moves a centre by 0.1 eV, or by 0.3 for an early metal's d and 0.7 for a metal's p."}, "notes": ["Our DFT code projects the states on free atoms' orbitals, made orthogonal by Löwdin's method, and our own script averages over energy, so counts and shares are approximate.", "A shell's centre is the mean energy of the middle 80% of its filled states, over all its element's atoms, and its marks are the means around their 10% and 90% points. Its count includes its share of the bonds, so a formally empty shell has one too.", "In our tests against measurement (in arXiv:1505.05245 and arXiv:2007.11150), r²SCAN put the d states of Zn and Cd 1.6 to 3.2 eV too high.", "Energies are from the Fermi level, and states are counted down to −17 eV. A shell may have gaps between its marks, so its centre is a mean and needn't be a level. Weight in a distant band can pull a mark far out, and the centre too.", "Densities of states are of both spins, and are converged to about 5%, except beside narrow peaks and in dips. Those at the Fermi level are averaged over about 0.1 eV, so beside a steep edge they take in its tail.", "The rest of the states lies in shells that aren't named, such as most elements' outer s, or in no orbital, as between the atoms. Most metals' empty p shells aren't projected on, so their neighbours' counts and shares take in part of that weight."], "values": {"filled_shells": {"Zr 4d": {"electrons_per_atom": 3.3, "centre_eV": -1.19, "lower_mark_eV": -2.8, "upper_mark_eV": -0.2}, "Zn 3d": {"electrons_per_atom": 9.9, "centre_eV": -6.68, "lower_mark_eV": -6.7, "upper_mark_eV": -6.6}}, "states_at_the_fermi_level_per_eV_per_atom": 0.9, "mean_states_per_eV_per_atom_in_ranges_from_the_fermi_level": {"−1.5 to 0 eV": 1.29, "−0.3 to 0 eV": 1.3, "0 to 0.3 eV": 0.82, "0 to 1.5 eV": 0.96}, "shares_at_the_fermi_level_percent": {"Zr 4d": 79, "the rest": 21}, "states_at_the_fermi_level_per_eV_per_atom_of_its_element": {"Zr 4d": 0.95, "Zn 3d": 0.013}}, "structure": {"cell": {"a": 4.447, "c": 17.773}, "sites": [["Mg", "1a", 0, 0, 0], ["Mg", "2g", 0, 0, 0.2537], ["Zr", "1c", 0.5, 0.5, 0], ["Zr", "1d", 0.5, 0.5, 0.5], ["Zr", "2h", 0.5, 0.5, 0.2547], ["Zr", "4i", 0, 0.5, 0.1268], ["Zr", "4i", 0, 0.5, 0.381], ["Zn", "1b", 0, 0, 0.5]], "relaxed_in": "r²SCAN", "starting_structure": "a calculated one from the Alexandria database"}, "ground_state": {"method": "r²SCAN", "program": "our DFT code", "energy_above_hull_meV_per_atom": 55, "magnetic_order": "none"}, "notes_on_the_results": {"notes": ["Within 1.5 eV of the Fermi level the density of states, per eV and atom and averaged over about 0.1 eV, is highest (1.59) at −1.25 eV. It stays above half of that from −1.48 to +0.23 eV. Within 1.5 eV of the Fermi level it is lowest (0.51) at the upper end of that range."]}, "run_times": {"this_property": ["Our DFT code, r²SCAN single point with density of states (16 atoms, 192 k-points, 900-point k-mesh for the density of states): 30 s on 16 vCPUs (AMD EPYC)."]}}